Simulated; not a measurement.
{"formula": "Ag5GaAl2", "space_group": "Immm", "property": "optical response and colour of a metal", "method": {"name": "r²SCAN", "program": "dft", "known_error": "In our tests on 21 metals, its reflectance near 633 nm missed the measured one by 4 percentage points in the median, but by 19 to 28 in copper, TiN and AuAl₂, and in an earlier test by 38 in VN."}, "notes": ["The spectrum is that of independent particles, without local fields or spin–orbit coupling. The free electrons' damping isn't calculated, but taken as 0.1 eV. The transitions between bands are smeared by 0.1 eV, and their lifetimes, which would smooth peaks and dips, are left out.", "A reflectance is a flat surface's at normal incidence, and the colour is that of its mirror reflection in daylight. They and ε are means over polarisations. The film is free-standing and has that mean ε, and the sunlight is AM1.5G. The sphere is far smaller than the wavelength, and a value for a range is a mean over photon energy.", "r²SCAN puts the filled d bands of Ag too high, so any transitions from them begin too low, in a true metal by some tenths of an eV.", "The lowest plasmon is taken as the first energy at which ε₁ rises through zero with an ε₂ under 2, or under 5 if that zero is sharp. The strongest peak of energy loss can lie far higher. Over 8 eV ε₁ often grazes zero, so the plasmon can be many eV wide, and another zero could have counted. Its energy hasn't been tested against measurement."], "structure": {"cell": {"a": 2.906, "b": 9.019, "c": 10.466}, "sites": [["Ag", "2a", 0, 0, 0], ["Ag", "8l", 0, 0.2749, 0.3651], ["Ga", "2d", 0.5, 0, 0.5], ["Al", "4i", 0, 0, 0.2632]], "relaxed_in": "r²SCAN", "starting_structure": "a calculated one from the Alexandria database"}, "values": {"unscreened_plasma_energy_of_free_electrons_eV": 7.07, "least_unscreened_plasma_energy_over_polarisations_eV": 6.36, "polarisation_of_plasmon_and_onset": "along a", "lowest_plasmon_eV": 9.38, "interband_onset_eV": null, "reflectance_percent": {"450 nm": 78, "550 nm": 79, "633 nm": 77, "650 nm": 78}, "permittivity_at_633_nm": {"ε1": -21, "ε2": 20}, "interband_ε2": {"0.5 eV": 85, "0.75 eV": 73, "1 eV": 50, "1.25 eV": 35, "1.5 eV": 29, "2 eV": 19, "3 eV": 6.7, "5 eV": 3.4}, "plasmonic_quality_−ε1/ε2_at_633_nm": 1.1, "colour_CIELAB": {"L*": 91, "a*": -2, "b*": 0, "C*": 2}, "sunlight_absorbed_by_an_opaque_piece_percent": 20, "daylight_through_a_10_nm_film_percent": 19, "width_of_hyperbolic_range_eV": 0.0, "absorption_of_a_small_sphere_in_water_um2_per_um3": {"400 to 700 nm": 10, "700 to 1350 nm": 2.4}, "mean_interband_ε2_from_800_to_2500_nm": 52}, "ground_state": {"method": "r²SCAN", "program": "dft", "energy_above_hull_meV_per_atom": 94, "magnetic_order": "none"}, "notes_on_the_results": {"notes": ["The free electrons' plasma energy is 7.07 eV (7.6 along a, 6.4 along b and 7.1 along c). The plasmon is given for light polarised along a, where the crystal conducts best. With the transitions between bands, the lowest plasmon lies at 9.38 eV, where that polarisation's ε₁ rises through zero and ε₂, with the free electrons' part, is 1.8.", "For light polarised along a, the ε₂ of the transitions between bands is already over 1 at 0.3 eV, the lowest energy that is looked at, so no onset is given. A clear window, in which it stays under 1 just above the plasmon, is looked for only where the plasmon lies under 5 eV.", "At 633 nm, by axis, ε is −29 + 14i along a, −13 + 24i along b and −23 + 21i along c. Depending on the polarisation, it reflects 86% along a, 68% along b and 78% along c, a contrast of 18 points.", "The absorption of a small sphere of it in water has no strong, clear peak between 0.5 and 5 eV, but rises to 155 μm² per μm³ by 5 eV. The sphere's plasmon needs ε₁ near −3.5 and a small ε₂."]}, "run_times": {"this_property": ["r²SCAN single point with independent-particle optics (8 atoms, 576 k-points, 288-point k-mesh for the optics, 99 bands, k·p interpolation between the k-points): 79 s on 4 vCPUs (Intel Xeon)."]}}